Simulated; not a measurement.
{"material": "amorphous SiO₂/largely crystalline HfO₂ with an oxide layer of 75% Lu and 25% Nb", "family": "dipole layers between amorphous silica and largely crystalline hafnia", "design": {"dopant": "Lu", "codopant": "Nb", "share": 25}, "added_cations_1e14_per_cm2": {"Lu": 5.44, "Nb": 1.81}, "method": "Learned potentials made this structure. NEP89 quenched the two films, and PET-MAD relaxed them, and then, with every mass set to 25 u, melted the middle of the stack at 5000 K, held it at 3200 K for 4.5 ps, cooled it to 1400 K in 9 ps and then to 100 K, and relaxed it. r²SCAN at 500 eV (PAW, Γ point, dipole correction) then relaxed it for up to 12 steps, towards 0.12 eV/Å. Atoms tagged 0 stayed where the potentials put them, and those tagged 2 moved as one body. The undoped stacks' and crystalline oxides' values were calculated beforehand in the DFT code, with the same PAW files. A threshold shift is the vacuum step of a blank, which is the same stack with a layer of HfO₂, less this stack's.", "check_against_measurements": "This method missed its check: for six elements, differences between mean shifts were 0.32 V off, where 0.25 was allowed and predicting no change gives 0.44. That supports a large change's direction, and not its size. The other quantities are unchecked. No measured shift was compared for Lu. No measured shift was compared for Nb.", "limits": "There is no silicon channel, gate metal or fixed charge, and the layer was put at the interface by hand. The potentials have no explicit long-range electrostatics. PET-MAD's energies favour large dipoles more than r²SCAN's do, so it probably exaggerates differences between layers. The slab's free faces can set its gap. The melt's height is fixed by an assumed volume for each oxide, which the added thickness mostly repeats.", "note": "This is one small glass. Its step scatters from glass to glass by 0.6 to 1.2 V, depending on the layer, so only the mean of many is a prediction. A state's shares are as the DFT code divides it among the atoms, and another division would give other shares.", "zero_of_the_shifts": "The blank only adds HfO₂ to HfO₂, which should shift nothing, yet its vacuum step lies 0.26 ± 0.05 V from that of the stack with no layer, for an unknown cause. So the zero of these shifts is unsure by about that much, and those from the blank were mostly more negative than the measured ones. This layer's mean shift is negative from the blank and positive from the stack with no layer, so the calculation doesn't show which way it moves a threshold.", "threshold_shift_of_all_cells_V": {"mean": -0.088, "standard_error": 0.078, "cells": 126, "mean_from_the_stack_with_no_layer": 0.186}, "r2SCAN": {"vacuum_step_hafnia_less_silica_eV": -2.008, "slab_gap_eV": 2.964, "highest_filled_state_shares": {"Si": 0.02, "O": 0.89, "Hf": 0.01, "Lu": 0.08, "Nb": 0.0}, "lowest_empty_state_shares": {"Si": 0.0, "O": 0.33, "Hf": 0.08, "Lu": 0.0, "Nb": 0.59}, "threshold_shift_V": 0.499, "largest_force_left_eV_per_angstrom": 0.648, "dopants": {"Lu": {"effective_coordination_number": 5.04, "oxygen_bond_angstrom": 2.216, "share_of_its_oxygens_on_Si": 0.58, "share_of_its_oxygens_on_Hf": 0.46}, "Nb": {"effective_coordination_number": 5.6, "oxygen_bond_angstrom": 1.98, "share_of_its_oxygens_on_Si": 0.18, "share_of_its_oxygens_on_Hf": 0.82}}, "Si_O_Si_bridges": 42, "oxygens_on_one_Si": 13, "O_O_bonds": 0}, "structure_from_the_learned_potentials": {"cell_angstrom": [10.5, 10.5, 30.0], "elements": "Si O O O O O O Si O Si O O Si O Si Si O O O O O O O Si O Si Si Si O Si O O Si O Si O O O Si Si O O O O O O Si Si O O O O O O Si Si O O O O O Si Si O O O O Si O Si O Si O Hf Hf O Hf Hf Hf O O Hf Hf O O Hf Hf O Hf O O O O O O O Hf O Hf Hf O O O Hf O O O O O O Hf O O Hf O O O Hf O O O Hf O O O Hf O Hf O O O O O O O Hf Hf O Hf Hf O O O O Lu Lu Nb O O O O Lu O O Lu O O O Lu O Nb O O Lu O O", "tags": "0001010101010001011001101010100111000001011010011110001100101100101111101222212122212212112121222111122122112211111112222221122111212121122121111111111111111111111111", "positions_angstrom": [[4.192, 7.309, 6.585], [10.113, 2.678, 7.261], [5.676, 0.878, 5.463], [0.471, 9.327, 17.243], [7.445, 2.252, 6.968], [4.224, 4.548, 12.38], [2.158, 2.069, 6.739], [4.829, 8.489, 12.209], [2.629, 6.923, 6.357], [5.997, 1.72, 17.039], [1.363, 6.406, 8.685], [2.313, 5.418, 10.922], [7.486, 5.762, 8.919], [6.693, 7.176, 8.806], [5.198, 10.013, 6.282], [8.506, 0.304, 10.088], [8.448, 8.192, 6.718], [7.812, 5.17, 10.375], [1.852, 7.168, 13.4], [10.499, 6.681, 6.317], [5.989, 3.708, 5.595], [3.862, 3.291, 10.223], [1.624, 7.974, 10.886], [3.377, 1.341, 7.535], [0.763, 9.597, 12.885], [1.363, 6.176, 7.057], [10.054, 0.116, 12.572], [5.959, 2.256, 6.345], [6.079, 9.384, 12.688], [1.162, 3.162, 7.421], [6.44, 9.789, 7.303], [8.387, 5.999, 12.746], [1.24, 6.513, 10.295], [9.866, 0.131, 10.952], [8.837, 1.728, 7.565], [5.156, 6.067, 6.225], [8.263, 9.516, 9.121], [6.666, 4.734, 7.965], [5.213, 7.354, 9.423], [0.522, 3.012, 12.257], [4.788, 8.552, 5.678], [5.766, 4.578, 18.722], [4.782, 5.858, 10.022], [4.737, 2.256, 7.445], [7.272, 0.536, 11.089], [1.644, 3.34, 8.976], [6.424, 5.077, 6.371], [7.084, 0.142, 12.668], [8.599, 10.222, 13.196], [3.419, 2.57, 14.552], [9.762, 3.816, 11.617], [8.926, 6.031, 8.235], [8.643, 1.626, 9.173], [3.774, 10.405, 6.951], [7.349, 4.275, 15.669], [9.05, 5.311, 11.467], [4.245, 7.67, 8.182], [7.83, 5.786, 5.87], [5.038, 8.417, 10.583], [1.404, 4.589, 6.734], [1.113, 3.908, 13.479], [1.869, 8.454, 12.454], [8.938, 6.659, 6.725], [8.978, 0.225, 6.953], [10.395, 1.685, 13.035], [2.813, 1.052, 9.032], [10.253, 6.185, 10.805], [2.514, 2.41, 9.939], [1.659, 2.314, 11.307], [3.843, 4.825, 10.833], [6.691, 8.485, 15.013], [8.029, 9.513, 7.511], [6.486, 4.248, 14.285], [9.614, 1.52, 24.111], [4.367, 9.354, 23.01], [0.868, 7.915, 24.534], [6.115, 1.519, 24.111], [0.902, 3.065, 18.837], [9.614, 6.77, 24.11], [4.393, 9.646, 20.869], [2.616, 8.237, 22.717], [7.864, 9.357, 23.013], [2.616, 6.767, 24.107], [4.417, 4.34, 20.871], [0.862, 5.474, 24.476], [0.866, 4.103, 23.008], [9.733, 5.695, 20.355], [7.86, 5.476, 24.483], [2.647, 0.414, 20.359], [0.835, 9.696, 20.822], [7.866, 2.669, 24.537], [3.479, 6.556, 18.543], [6.116, 2.989, 22.722], [1.245, 2.932, 16.838], [7.867, 7.918, 24.537], [4.365, 7.915, 24.536], [7.864, 4.106, 23.011], [4.38, 1.626, 20.636], [0.66, 8.574, 19.043], [6.124, 0.493, 20.429], [6.089, 1.8, 18.735], [2.616, 2.987, 22.716], [4.363, 2.666, 24.535], [4.416, 8.287, 19.244], [7.861, 0.227, 24.486], [9.604, 0.268, 22.526], [4.621, 2.805, 17.092], [9.477, 7.247, 18.93], [0.868, 2.665, 24.535], [2.611, 0.263, 22.525], [2.71, 5.68, 20.361], [4.895, 8.104, 17.062], [8.924, 4.251, 15.473], [4.303, 3.041, 19.172], [2.647, 9.303, 19.026], [2.619, 4.184, 18.96], [10.025, 0.983, 15.617], [0.866, 9.353, 23.009], [9.614, 8.241, 22.722], [6.111, 0.266, 22.525], [0.862, 0.224, 24.478], [4.365, 4.104, 23.008], [2.612, 5.512, 22.524], [7.673, 9.519, 20.901], [4.402, 6.933, 20.792], [6.116, 6.767, 24.11], [6.11, 5.516, 22.524], [6.113, 5.704, 20.451], [0.908, 1.719, 20.444], [7.904, 6.898, 20.749], [4.366, 0.224, 24.481], [6.095, 9.599, 18.91], [6.116, 8.24, 22.722], [7.882, 1.634, 20.545], [9.603, 5.516, 22.525], [9.378, 0.042, 17.118], [9.67, 0.708, 20.496], [9.615, 2.991, 22.722], [2.616, 1.518, 24.108], [4.909, 5.992, 17.139], [4.365, 5.473, 24.48], [3.867, 5.576, 15.61], [7.826, 4.403, 20.74], [0.872, 4.428, 20.865], [7.918, 3.161, 18.943], [3.003, 1.703, 16.343], [7.842, 8.262, 19.376], [1.083, 6.863, 20.148], [7.314, 0.614, 16.793], [3.363, 9.153, 12.472], [7.048, 3.03, 16.708], [6.762, 6.534, 13.942], [7.972, 8.746, 17.338], [9.758, 4.341, 18.839], [2.788, 5.382, 13.813], [6.776, 5.74, 16.205], [6.42, 1.336, 13.461], [9.385, 9.725, 19.19], [5.087, 2.897, 13.471], [5.003, 0.472, 16.425], [6.303, 9.32, 16.535], [2.738, 1.617, 18.666], [6.266, 7.105, 18.931], [10.458, 2.929, 15.152], [4.994, 7.063, 12.943], [9.642, 1.682, 18.485]]}, "structure_after_r2SCAN": {"cell_angstrom": [10.5, 10.5, 30.0], "elements": "Si O O O O O O Si O Si O O Si O Si Si O O O O O O O Si O Si Si Si O Si O O Si O Si O O O Si Si O O O O O O Si Si O O O O O O Si Si O O O O O Si Si O O O O Si O Si O Si O Hf Hf O Hf Hf Hf O O Hf Hf O O Hf Hf O Hf O O O O O O O Hf O Hf Hf O O O Hf O O O O O O Hf O O Hf O O O Hf O O O Hf O O O Hf O Hf O O O O O O O Hf Hf O Hf Hf O O O O Lu Lu Nb O O O O Lu O O Lu O O O Lu O Nb O O Lu O O", "tags": "0001010101010001011001101010100111000001011010011110001100101100101111101222212122212212112121222111122122112211111112222221122111212121122121111111111111111111111111", "positions_angstrom": [[4.192, 7.309, 6.585], [10.113, 2.678, 7.261], [5.676, 0.878, 5.463], [1.057, 8.853, 17.115], [7.445, 2.252, 6.968], [4.412, 4.384, 12.385], [2.158, 2.069, 6.739], [4.805, 8.454, 12.247], [2.629, 6.923, 6.357], [6.468, 1.099, 16.79], [1.363, 6.406, 8.685], [2.471, 5.474, 11.009], [7.486, 5.762, 8.919], [6.693, 7.176, 8.806], [5.198, 10.013, 6.282], [8.447, 0.312, 10.098], [8.448, 8.192, 6.718], [7.868, 5.129, 10.347], [1.831, 7.267, 13.466], [10.499, 6.681, 6.317], [5.989, 3.708, 5.595], [3.889, 3.299, 10.14], [1.662, 7.975, 10.899], [3.377, 1.341, 7.535], [0.698, 9.603, 12.866], [1.363, 6.176, 7.057], [10.004, 0.162, 12.596], [5.959, 2.256, 6.345], [6.091, 9.281, 12.76], [1.162, 3.162, 7.421], [6.44, 9.789, 7.303], [8.414, 5.809, 12.726], [1.314, 6.5, 10.31], [9.791, 0.155, 10.988], [8.837, 1.728, 7.565], [5.156, 6.067, 6.225], [8.263, 9.516, 9.121], [6.666, 4.734, 7.965], [5.213, 7.354, 9.423], [0.627, 3.021, 12.225], [4.788, 8.552, 5.678], [6.232, 3.926, 18.535], [4.88, 5.831, 10.041], [4.737, 2.256, 7.445], [7.186, 0.497, 11.091], [1.644, 3.34, 8.976], [6.424, 5.077, 6.371], [6.963, 0.149, 12.679], [8.515, 10.406, 13.249], [3.081, 1.946, 14.625], [9.853, 3.749, 11.551], [8.926, 6.031, 8.235], [8.643, 1.626, 9.173], [3.774, 10.405, 6.951], [7.921, 3.71, 15.484], [9.12, 5.222, 11.422], [4.245, 7.67, 8.182], [7.83, 5.786, 5.87], [5.015, 8.378, 10.62], [1.404, 4.589, 6.734], [1.378, 3.925, 13.346], [1.845, 8.512, 12.455], [8.938, 6.659, 6.725], [8.978, 0.225, 6.953], [10.515, 1.69, 13.03], [2.813, 1.052, 9.032], [10.342, 6.135, 10.843], [2.544, 2.412, 9.913], [1.716, 2.261, 11.274], [3.974, 4.758, 10.841], [7.026, 7.859, 14.828], [8.029, 9.513, 7.511], [6.944, 3.74, 14.178], [10.122, 0.874, 23.956], [4.874, 8.708, 22.855], [1.376, 7.268, 24.379], [6.623, 0.872, 23.956], [1.356, 2.448, 18.823], [10.122, 6.124, 23.955], [4.911, 8.992, 20.711], [3.124, 7.591, 22.562], [8.372, 8.71, 22.858], [3.124, 6.12, 23.952], [4.942, 3.681, 20.712], [1.37, 4.828, 24.321], [1.373, 3.457, 22.853], [10.231, 5.087, 20.195], [8.368, 4.83, 24.328], [3.156, -0.261, 20.222], [1.318, 9.016, 20.657], [8.374, 2.022, 24.382], [4.0, 5.86, 18.368], [6.624, 2.343, 22.567], [1.759, 2.283, 16.948], [8.374, 7.272, 24.382], [4.873, 7.269, 24.381], [8.372, 3.46, 22.856], [4.904, 0.989, 20.496], [1.154, 7.944, 18.86], [6.616, -0.145, 20.258], [6.537, 1.145, 18.502], [3.123, 2.34, 22.561], [4.871, 2.019, 24.38], [4.919, 7.618, 19.076], [8.368, -0.419, 24.331], [10.111, -0.379, 22.371], [5.038, 2.132, 16.77], [9.99, 6.614, 18.74], [1.376, 2.019, 24.38], [3.119, -0.384, 22.37], [3.228, 5.033, 20.202], [5.388, 7.426, 16.925], [9.499, 3.624, 15.368], [4.804, 2.381, 18.995], [3.16, 8.63, 18.889], [3.124, 3.506, 18.876], [10.691, 0.507, 15.508], [1.374, 8.707, 22.854], [10.122, 7.595, 22.567], [6.618, -0.38, 22.37], [1.37, -0.422, 24.323], [4.873, 3.458, 22.854], [3.12, 4.866, 22.369], [8.22, 8.893, 20.733], [4.909, 6.284, 20.63], [6.624, 6.121, 23.955], [6.617, 4.869, 22.369], [6.621, 5.04, 20.286], [1.39, 1.019, 20.333], [8.416, 6.274, 20.574], [4.874, -0.422, 24.326], [6.615, 8.931, 18.757], [6.624, 7.594, 22.567], [8.342, 0.996, 20.367], [10.111, 4.87, 22.37], [9.916, -0.472, 16.91], [10.116, 0.03, 20.331], [10.123, 2.345, 22.567], [3.123, 0.871, 23.953], [5.46, 5.339, 16.966], [4.873, 4.827, 24.325], [4.586, 4.99, 15.192], [8.299, 3.758, 20.579], [1.361, 3.788, 20.729], [8.396, 2.519, 18.746], [3.291, 0.831, 16.324], [8.351, 7.632, 19.179], [1.592, 6.202, 19.955], [7.81, -0.004, 16.564], [3.361, 9.171, 12.522], [7.513, 2.44, 16.518], [6.679, 5.948, 13.83], [8.47, 8.112, 17.145], [10.228, 3.727, 18.722], [2.994, 5.596, 13.591], [7.311, 5.137, 16.142], [6.114, 1.239, 13.468], [9.875, 9.081, 18.981], [4.919, 2.846, 13.942], [5.475, -0.219, 16.301], [6.789, 8.682, 16.38], [3.286, 0.921, 18.565], [6.781, 6.435, 18.763], [11.304, 2.498, 15.08], [4.823, 6.976, 12.942], [10.104, 1.057, 18.376]]}, "run_times": ["melt and quench of 2 cells with the learned potential PET-MAD, 64 runs (166 atoms): 3,004 to 6,030 s each on 4 vCPUs (AMD EPYC).", "r²SCAN relaxation, 127 runs (166 atoms): 113 to 1,209 s each on 16 vCPUs (AMD EPYC, Intel Xeon).", "HSE06 single point, 4 runs (166 atoms): 428 to 587 s each on 16 vCPUs (AMD EPYC)."]}